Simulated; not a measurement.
{"formula": "CaMgGa", "space_group": "P-62m", "property": "optical response and colour of a metal", "method": {"name": "r²SCAN", "program": "dft", "known_error": "In our tests on 21 metals, its reflectance near 633 nm missed the measured one by 4 percentage points in the median, but by 19 to 28 in copper, TiN and AuAl₂, and in an earlier test by 38 in VN."}, "notes": ["The spectrum is that of independent particles, without local fields or spin–orbit coupling. The free electrons' damping isn't calculated, but taken as 0.1 eV. The transitions between bands are smeared by 0.1 eV, and their lifetimes, which would smooth peaks and dips, are left out.", "A reflectance is a flat surface's at normal incidence, and the colour is that of its mirror reflection in daylight. They and ε are means over polarisations. The film is free-standing and has that mean ε, and the sunlight is AM1.5G. The sphere is far smaller than the wavelength, and a value for a range is a mean over photon energy. The dip is the lowest clear local minimum from 390 to 750 nm, and its place is only rough.", "The lowest plasmon is taken as the first energy at which ε₁ rises through zero with an ε₂ under 2, or under 5 if that zero is sharp. The strongest peak of energy loss can lie far higher. Over 8 eV ε₁ often grazes zero, so the plasmon can be many eV wide, and another zero could have counted. Its energy hasn't been tested against measurement."], "values": {"unscreened_plasma_energy_of_free_electrons_eV": 4.12, "least_unscreened_plasma_energy_over_polarisations_eV": 3.31, "polarisation_of_plasmon_and_onset": "along c", "lowest_plasmon_eV": 11.98, "interband_onset_eV": null, "reflectance_percent": {"450 nm": 61, "550 nm": 59, "633 nm": 63, "650 nm": 63}, "permittivity_at_633_nm": {"ε1": -7.0, "ε2": 21}, "dip_in_reflectance": {"wavelength_nm": 540, "reflectance_percent": 58}, "interband_ε2": {"0.5 eV": 37, "0.75 eV": 24, "1 eV": 17, "1.25 eV": 26, "1.5 eV": 32, "2 eV": 20, "3 eV": 9.8, "5 eV": 3.1}, "plasmonic_quality_−ε1/ε2_at_633_nm": 0.34, "colour_CIELAB": {"L*": 82, "a*": 3, "b*": 0, "C*": 3}, "sunlight_absorbed_by_an_opaque_piece_percent": 37, "daylight_through_a_10_nm_film_percent": 25, "width_of_hyperbolic_range_eV": 0.0, "absorption_of_a_small_sphere_in_water_um2_per_um3": {"400 to 700 nm": 18, "700 to 1350 nm": 4.9}, "mean_interband_ε2_from_800_to_2500_nm": 25}, "structure": {"cell": {"a": 7.679, "c": 4.271}, "sites": [["Ca", "3f", 0.4147, 0, 0], ["Mg", "3g", 0.7566, 0, 0.5], ["Ga", "1a", 0, 0, 0], ["Ga", "2d", "1/3", "2/3", 0.5]], "relaxed_in": "r²SCAN", "starting_structure": "a calculated one from the Alexandria database"}, "ground_state": {"method": "r²SCAN", "program": "dft", "energy_above_hull_meV_per_atom": 0, "magnetic_order": "none"}, "notes_on_the_results": {"notes": ["The free electrons' plasma energy is 4.12 eV (3.3 across c and 5.4 along c). The plasmon is given for light polarised along c, where the crystal conducts best. That polarisation's ε₁ first rises through zero at 1.43 eV, but with an ε₂ of 16 that is too damped to count as a plasmon. The lowest zero that is sharp, or has little loss, is the plasmon at 11.98 eV.", "Up to 8 eV, the mean ε₂ of the transitions between bands has a local peak of 32 at 1.5 eV. For light polarised along c, the ε₂ of the transitions between bands is already over 1 at 0.3 eV, the lowest energy that is looked at, so no onset is given. A clear window, in which it stays under 1 just above the plasmon, is looked for only where the plasmon lies under 5 eV.", "At 633 nm, depending on the polarisation, it reflects 61% across c and 68% along c, a contrast of 8 points by the unrounded values.", "The absorption of a small sphere of it in water has no strong, clear peak between 0.5 and 5 eV, but rises to 143 μm² per μm³ by 5 eV. The sphere's plasmon needs ε₁ near −3.5 and a small ε₂.", "From 0.83 eV to 1.43 eV, ε₁ is negative for one polarisation and positive for another. But to count as hyperbolic it has to be larger in size than ε₂ in both, and no such range is 0.05 eV wide. Within that stretch it comes nearest at 1.00 eV, where ε is 16 + 22i across c and −33 + 12i along c."]}, "run_times": {"this_property": ["r²SCAN single point with independent-particle optics (9 atoms, 360 k-points, 76 empty bands): 33 min on 4 vCPUs (AMD EPYC)."]}}